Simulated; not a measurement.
{"formula": "MgNiF5", "space_group": "P2_1/c", "property": "effective masses", "method": {"name": "r²SCAN+U without spin–orbit coupling or phonons, as the bare bands' conductivity masses, averaged over each edge's carriers at 300 K", "program": "The DFT code and BoltzTraP2 26.3.1"}, "notes": ["A carrier's mass is the harmonic mean over directions.", "The distance to the next band is the least at one k-point, among the states within 0.1 eV of the edge.", "The moments are held in their order, which a real crystal may have lost at 300 K. Another order, even of nearly the same energy, can halve or double a heavy mass.", "Values are capped at 50 mₑ. A heavier mass is only rough, and the interpolation's noise can make it far too light.", "These masses can depend strongly on the U, and with the same U two codes differed by a quarter in one of our tests. Real carriers in such a crystal may hop as small polarons, which are left out.", "Coordinates of k are in the reciprocal axes of the conventional cell.", "The remaining notes are on the crystal's structure and ground state.", "In our tests on five chlorides and bromides, the gap in r²SCAN with a U was up to 1.5 eV too narrow. We have tested no fluoride, whose gap may be several eV too narrow.", "r²SCAN+U can choose the wrong magnetic order, or give one to a crystal that really has none."], "caution": "Some of these results are doubtful; see the notes after them.", "structure": {"cell": {"a": 4.872, "b": 9.286, "c": 7.429, "beta": 110.76}, "sites": [["Mg", "4e", 0.0326, 0.0141, 0.2338], ["Ni", "4e", 0.383, 0.2427, 0.625], ["F", "4e", 0.0711, 0.1243, 0.599], ["F", "4e", 0.1407, 0.1093, 1.0094], ["F", "4e", 0.3034, 0.6436, 0.3444], ["F", "4e", 0.3353, 0.1686, 0.3623], ["F", "4e", 0.3855, 0.5997, 0.7556]], "relaxed_in": "r²SCAN+U (U = 2.4 eV on Ni)", "starting_structure": "a calculated one from the Materials Project"}, "values": {"electron_mass_mₑ": 11, "electron_masses_by_direction_mₑ": {"at 3° from a": 5.5, "along b": 14, "at 3° from the normal to the ab plane": "over 50"}, "electron_density_of_states_mass_mₑ": 8.6, "effective_density_of_conduction_states_at_300_K_per_cm3": 6.3e+20, "conduction_bottom_at": "zone-boundary point k = (0.5, 0, 0)", "distance_to_the_next_conduction_band_of_its_spin_eV": 0.13, "hole_mass_mₑ": 9.7, "hole_masses_by_direction_mₑ": {"along c": 4.7, "along b": 12, "normal to the bc plane": "over 50"}, "hole_density_of_states_mass_mₑ": 14, "effective_density_of_valence_states_at_300_K_per_cm3": 1.2e+21, "valence_top_at": "near k = (0.26, 0.33, −0.52)", "distance_to_the_next_valence_band_of_its_spin_eV": 0.0}, "ground_state": {"method": "r²SCAN+U", "program": "dft", "energy_above_hull_meV_per_atom": 44, "magnetic_order": "antiferromagnetic"}, "notes_on_the_results": {"notes": ["Electrons, whose edge lies at the zone-boundary point k = (0.5, 0, 0): 5.52 mₑ at 3° from a, 14.2 along b and 81 at 3° from the normal to the ab plane, with a harmonic mean of 11.4. Their density-of-states mass, with all bands and valleys, is 8.59 mₑ. At the edge's own wavevector, the next band of its spin lies 0.29 eV higher. Among the states within 0.1 eV of the edge, that vertical distance falls to about 0.13 eV.", "Holes, whose edge lies at a point near k = (0.26, 0.33, −0.52): 4.67 mₑ along c, 12.2 along b and 72 normal to the bc plane, with a harmonic mean of 9.67. Their density-of-states mass, with all bands and valleys, is 13.5 mₑ. At the edge's own wavevector, the next band of its spin lies 0.11 eV lower. Among the states within 0.1 eV of the edge, that vertical distance falls to zero.", "The gap of these bands, 1.65 eV, is well under HSE06's, 3.52, but HSE06 can overstate the gaps of such compounds, so either may be the nearer."], "on_the_method": {"known_error": "We have no test on magnets or on bands as narrow as its electrons' and holes', whose masses depend strongly on the functional and the U, and whose real carriers often hop as small polarons."}}, "run_times": {"this_property": ["r²SCAN+U single point with band energies, 8 runs (28 atoms, 120 k-points, spin-polarised): from 23 s (bands at 54 k-points) to 1.7 min (bands at 307 k-points) on 16 vCPUs (AMD EPYC), summing to 7.6 min.", "BoltzTraP2, band interpolation and Boltzmann transport (28 atoms, 18 bands, 403 irreducible k-points): 12 s on 4 vCPUs (AMD EPYC).", "Together these used 2.0 vCPU-hours."]}}